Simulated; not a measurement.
{"formula": "AgMg2AlS4", "space_group": "I-42m", "property": "piezoelectric response", "method": {"name": "r²SCAN, from the Berry phases and stresses of strained cells, the Born charges and the vibrations at Γ, at 0 K", "program": "dft", "known_error": "In our tests of r²SCAN on three crystals like wurtzite, d₃₃ was 2 to 20% from the measured one, and a soft crystal's coefficients, or those whose electrons' and atoms' parts largely cancel, can be much further off."}, "notes": ["The coefficients are the independent ones of one domain, in Voigt's notation, with x along a and y in the plane of a and b. e is for a held strain, and d for a free crystal.", "The remaining notes are on the crystal's structure and ground state.", "r²SCAN puts Cu's and Ag's filled d levels too high, so such a compound's gap is typically 0.6 to 1.1 eV too narrow, and can close."], "values": {"largest_longitudinal_e_C_per_m2": 0.32, "largest_longitudinal_d_pC_per_N": 5.2, "largest_shear_d_pC_per_N": 9.8, "size_of_hydrostatic_d_pC_per_N": 0.0, "largest_longitudinal_g_mV_m_per_N": 81.6, "largest_thickness_coupling_k2_percent": 1.5, "largest_shear_thickness_coupling_k2_percent": 4.5, "largest_clamped_film_e31f_C_per_m2": 0.3, "largest_harvesting_figure_GPa": 1.5, "e_C_per_m2": {"e14": -0.29, "e36": -0.23}, "d_pC_per_N": {"d14": -9.8, "d36": -7.3}, "elastic_constants_GPa": {"C11": 83.3, "C12": 56.1, "C13": 56.1, "C33": 76.2, "C44": 30.1, "C66": 31.5}}, "structure": {"cell": {"a": 5.718, "c": 10.75}, "sites": [["Ag", "2a", 0, 0, 0], ["Mg", "4d", 0, 0.5, 0.25], ["Al", "2b", 0, 0, 0.5], ["S", "8i", 0.2265, 0.2265, 0.3772]], "relaxed_in": "r²SCAN", "starting_structure": "a calculated one, made by putting other elements into a structure from the Materials Project or the Crystallography Open Database and relaxing it with the learned potential PET-OMat"}, "ground_state": {"method": "r²SCAN", "program": "dft", "energy_above_hull_meV_per_atom": 8, "magnetic_order": "none"}, "notes_on_the_results": {"notes": ["The longitudinal e is largest in size along (x, y, z) = (0.58, 0.58, 0.58), at −0.32 C/m². Of that, +0.54 comes from the electrons with the atoms held, and −0.86 from the atoms' shifts.", "A plate's most nearly longitudinal thickness vibration has a coupling k² of up to 1.5%, with the plate's normal along (x, y, z) = (0.57, 0.57, 0.59). Along it, the static permittivity with the cell held is 6.9, and the stiffness against stretching is 105 GPa. A shear thickness vibration's k² is up to 4.5%, with the normal along the lattice's [110].", "In a film that its substrate holds in the plane, the transverse coefficient e₃₁,f, which is the charge on its faces for a stretch in the plane, is up to 0.30 C/m² in size, with the film's normal along (x, y, z) = (0.57, 0.57, 0.60). The harvesting figure e₃₁,f²/ε is up to 1.5 GPa, with the normal along (x, y, z) = (0.57, 0.57, 0.60), where the film's relative permittivity is 7.0.", "In size, the largest longitudinal d is 5.2 pC/N, along (x, y, z) = (0.58, 0.58, 0.58). The largest voltage coefficient g of a plate with electrodes on its faces, which is d over the free crystal's permittivity, both along its normal, is 81.6 mV m/N, along (x, y, z) = (0.57, 0.57, 0.58). The largest shear coefficient of any cut is 9.8 pC/N in size, with the field along a, and the shear in the plane normal to the field. The crystal isn't polar, so an equal pressure on all sides gives no polarisation."]}, "run_times": {"this_property": ["r²SCAN DFPT Γ-point phonons, permittivity and Born charges with their ground state (8 atoms, 75 k-points, 144-point k-mesh for the field's response in a reduced basis): 1.7 min on 16 vCPUs (AMD EPYC).", "r²SCAN single point with Berry-phase polarisation, 5 runs (8 atoms, 5×5×5 k-mesh): 8 to 12 s each on 4 vCPUs (AMD EPYC), summing to 52 s.", "Together these used 30 vCPU-minutes."]}}